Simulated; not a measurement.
{"formula": "AgMg2Nb2O8", "space_group": "P-1", "property": "altermagnetism and spin splitting", "method": {"name": "r²SCAN", "program": "dft", "known_error": "Its classing of a given order agreed with a second analysis for all 137 antiferromagnets in our tests, so it is as sure as the calculated order and structure."}, "notes": ["The remaining notes are on the crystal's structure and ground state.", "r²SCAN can choose the wrong magnetic order, or give one to a crystal that really has none."], "caution": "The crystal's structure or ground state is in some doubt; see the notes after the results.", "structure": {"cell": {"a": 5.154, "b": 6.081, "c": 10.176, "alpha": 103.83, "beta": 91.02, "gamma": 90.75}, "sites": [["Ag", "2i", 0.249, 0.3392, 0.5014], ["Mg", "2i", 0.2481, 0.5891, 0.9565], ["Mg", "2i", 0.2542, 0.1295, 0.0398], ["Nb", "2i", 0.2345, 0.9722, 0.7426], ["Nb", "2i", 0.2641, 0.6952, 0.2543], ["O", "2i", 0.05, 0.9057, 0.1209], ["O", "2i", 0.0635, 0.2125, 0.6588], ["O", "2i", 0.0779, 0.7327, 0.6286], ["O", "2i", 0.1205, 0.444, 0.1133], ["O", "2i", 0.3782, 0.8485, 0.8866], ["O", "2i", 0.4158, 0.5403, 0.3708], ["O", "2i", 0.4439, -0.0116, 0.3406], ["O", "2i", 0.4537, 0.3053, 0.8837]], "relaxed_in": "r²SCAN", "starting_structure": "a calculated one from the Materials Project"}, "values": {"is_altermagnet": false, "largest_spin_moment_within_a_sphere_μB": 0.48}, "ground_state": {"method": "r²SCAN", "program": "dft", "energy_above_hull_meV_per_atom": 69, "magnetic_order": "antiferromagnetic"}, "notes_on_the_results": {"notes": ["In the calculated order, spins are parallel out to 3.23 Å, and opposed in all of the Ag–Ag pairs at 3.25 Å. The real crystal's pattern can be another.", "It isn't an altermagnet, since a translation takes one spin's atoms to the other's, which makes the two spins' bands the same at every k-point. None of the orders that were searched is one.", "The remaining notes are on the crystal's structure and ground state.", "Without a U, the gap in r²SCAN of a compound with moments on an open d shell can be several times too narrow."]}}